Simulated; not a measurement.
{"formula": "CuBr", "space_group": "F-43m", "property": "the elastic constants, and the bulk, shear and Young's moduli", "method": {"name": "small strains, starting from the crystal as relaxed in MS2", "program": "VASP 6.6.1", "run_in": "MS2", "as_run": ["VASP strained the relaxed crystal, in MS2."], "in_general": "The cell is strained slightly along each independent direction, its atoms are relaxed, and the elastic constants are read from the stresses, in the ground state's own method and magnetic order. The moduli are Hill's means for a dense polycrystal at 0 K. They say how a perfect crystal gives at first, and nothing of when it yields or breaks. Our DFT code, VASP or ABINIT gives the forces and stresses, and our own scripts fit the constants to them. Outside our DFT code they also relax the atoms, and they correct VASP's stress for its cutoff."}, "notes": ["VASP strained the relaxed crystal, in MS2."], "values": {"bulk_modulus_in_GPa": 48, "shear_modulus_in_GPa": 11, "Young's_modulus_in_GPa": 31}, "structure": {"cell": {"a": 5.642}, "sites": [["Cu", "4a", 0, 0, 0], ["Br", "4c", 0.25, 0.25, 0.25]], "relaxed_in": "MS2", "starting_structure": "a measured one from the Crystallography Open Database"}, "notes_on_the_results": {"notes": ["Elastic constants in GPa (atoms relaxed under strains of about 1%): C₁₁ = 56.8, C₁₂ = 44.3, C₄₄ = 16.5.", "A polycrystal, by Hill's mean: bulk modulus 48.5 GPa, shear modulus 11.2 GPa, Young's modulus 31.1 GPa, Poisson's ratio 0.39."]}, "run_times": {"this_calculation": ["The learned potential PET-OMat, finite-difference Hessian to precondition DFT's relaxation, 2 runs (2 atoms): 8 to 9 s each on 4 vCPUs (AMD EPYC).", "VASP, MS2 relaxation in a fixed cell for the elastic constants, 2 runs (2 atoms, 11×11×11 k-mesh, 3 steps): 2.7 to 4.3 min each on 16 vCPUs (AMD EPYC).", "Together these used 1.9 vCPU-hours."]}}